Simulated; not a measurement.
{"formula": "AgRh(SO4)2", "space_group": "C2/m", "property": "electric field gradients and quadrupole couplings", "method": {"name": "r²SCAN", "program": "dft", "known_error": "In our tests on 74 crystals, 83 quadrupole couplings of various elements lay typically 10% from the measured ones, and within 25% four times in five, though small ones can be far off."}, "notes": ["The gradients are for atoms at rest. Vzz is the tensor's principal value of largest size. A coupling is the size of eQVzz/h, for the isotope's tabulated quadrupole moment Q (Stone, IAEA, INDC(NDS)-0833, 2021). A site's number counts its element's sites in the structure's order.", "The remaining notes are on the crystal's structure and ground state.", "r²SCAN puts Cu's and Ag's filled d levels too high, so such a compound's gap is typically 0.8 to 1.5 eV too narrow, and can close."], "values": {"sites": {"Ag": {"Vzz_1e21_V_per_m2": -4.77, "asymmetry": 0.46}, "Rh": {"Vzz_1e21_V_per_m2": 2.2, "asymmetry": 0.22}, "S": {"Vzz_1e21_V_per_m2": -2.79, "asymmetry": 0.14, "isotope": "33S", "quadrupole_coupling_size_MHz": 4.69, "highest_NQR_line_MHz": 2.35}, "O1": {"Vzz_1e21_V_per_m2": 15.3, "asymmetry": 0.52, "Vzz_axis": "at 12° to its shortest bond (to S)", "isotope": "17O", "quadrupole_coupling_size_MHz": 9.5, "highest_NQR_line_MHz": 2.72}, "O2": {"Vzz_1e21_V_per_m2": 12.9, "asymmetry": 0.25, "Vzz_axis": "towards a neighbouring S", "isotope": "17O", "quadrupole_coupling_size_MHz": 8.01, "highest_NQR_line_MHz": 2.37}, "O3": {"Vzz_1e21_V_per_m2": 14.9, "asymmetry": 0.61, "Vzz_axis": "towards a neighbouring S", "isotope": "17O", "quadrupole_coupling_size_MHz": 9.22, "highest_NQR_line_MHz": 2.6}}}, "structure": {"cell": {"a": 7.941, "b": 5.17, "c": 7.276, "beta": 93.01}, "sites": [["Ag", "2a", 0, 0, 0], ["Rh", "2c", 0, 0, 0.5], ["S", "4i", 0.3664, 0, 0.7134], ["O", "4i", 0.2534, 0, 0.5452], ["O", "4i", 0.2878, 0, 0.8874], ["O", "8j", 0.0211, 0.2646, 0.2943]], "relaxed_in": "r²SCAN", "starting_structure": "a calculated one from the Materials Project"}, "ground_state": {"method": "r²SCAN", "program": "dft", "energy_above_hull_meV_per_atom": 0, "magnetic_order": "none"}, "notes_on_the_results": {"notes": ["By Löwdin's projections, O1's p orbital along the axis of Vzz holds 1.42 electrons, and the two across it 1.78 each on average; O2's p orbital along the axis of Vzz holds 1.45 electrons, and the two across it 1.76 each on average; O3's p orbital along the axis of Vzz holds 1.42 electrons, and the two across it 1.78 each on average. These counts move charge from anions to cations, so they compare only between sites with like neighbours, and to about 0.03 electron. In our tests such counts followed large changes of a gradient, but not always those of about 10%."]}, "run_times": {"this_property": ["r²SCAN single point with electric field gradients (12 atoms, 288 k-points): 13 s on 4 vCPUs (AMD EPYC).", "r²SCAN single point (12 atoms, 288 k-points): 22 s on 4 vCPUs (AMD EPYC).", "Together these used 2.3 vCPU-minutes."]}}